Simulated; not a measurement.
{"step": "Al(CH3)2* → Al(CH3)* + CH3*", "face": "Rh(211)", "about": "Part of a network of reactions for the thermal atomic layer deposition of Rh on itself. The slab was cut from the crystal at rev-vdW-DF2's lattice (a = 3.811 Å), and is 8.4 Å thick, with its lowest 50% of atoms held. It has (111) terraces three atoms wide, between (100) steps. In rev-vdW-DF2's tests of this slab with Cl, CO and an adatom, a finer k-mesh than the energies' moved an energy of adsorption by up to 0.02 eV (1.3%), a wider cell (where the site was the same) by 0.006 eV (0.4%), and more held layers by 0.03 eV (1.7%), where the percentages are of those energies' mean size. The clean slab has no moment in rev-vdW-DF2, but r²SCAN+rVV10 has a magnetic state that is 2 meV an atom lower, which isn't used.", "method": "Plane-wave PAW DFT in our DFT code. rev-vdW-DF2 made the structures and vibrations, from starts that learned potentials proposed, and r²SCAN+rVV10, optB88-vdW and RPBE are single points on those structures. optB88-vdW is close kin to rev-vdW-DF2, so their agreement shows little, and RPBE has no dispersion, so it binds large fragments too weakly. A star marks what is adsorbed. Each fragment is alone in its cell on a clean face, where a film that grows is crowded and rough. Energies are electronic, with no zero-point energy unless they say so. The slab is Rh72, with its lowest 36 atoms held, in a cell of 1.07 nm² by 25 Å, with a dipole correction. Its k-mesh is 2×2 shifted for structures and 3×3 for energies, which are extrapolated from a Gaussian smearing of 0.2 eV. Each energy had a search for lower electronic states. rev-vdW-DF2's also tested for a magnet, and the other methods have spin only where it found one. Wavenumbers are with the slab held still, so by the reduced mass the stretch of a bond to one of its atoms is too low, by up to about half where that atom is much the lighter. Reactants and products are each at their lowest found, and apart, from runs that aren't among those timed here. Atoms count as bonded within 1.22 times the sum of their covalent radii plus 0.1 Å, and hollows of different stacking aren't told apart.", "search": "The learned potential PET-MAD began 18 scans and 40 guesses with the bonds half made, and refined the lowest, which it also tried at 24 other places. Another learned potential climbed from 32 copies of the lowest tops. DFT tried 4 of the lowest paths, and a lower one may exist. Moves between sites and conformers are taken to be faster than the step. One calculator jumped between all these structures, which is the likely cause of any warning on its trajectory's energy.", "known_errors": ["Against 15 barriers of small molecules on Ru, Rh, Ir and NiAl, derived from measurements (three are those of functionals that match molecular beams, one of them RPBE), the mean absolute error was 0.41 eV (46% of the mean size) in rev-vdW-DF2, 0.50 (55%) in r²SCAN+rVV10, 0.35 (39%) in optB88-vdW and 0.16 (18%) in RPBE. On average rev-vdW-DF2 put the 7 from the gas 0.56 eV (77%) too low, the 5 splittings on the surface 0.29 eV (31%) too low and the 3 recombinations 0.28 eV (22%) too high. In rev-vdW-DF2, 29 differences between them of over 0.2 eV (0.87 on average) were 58% off, and 86% had the right sign. So rev-vdW-DF2 missed our pass mark (0.2 eV and 25%, with differences under 50% off and 85% right in sign). RPBE met it. Trends between faces are barely tested. No measured case had a halogen, a precursor or a large ligand, or was on Mo or a silicide.", "In all 26 whole reactions that were checked against tabulated enthalpies (of metal halides, carbonyls and RuO₄), all four methods put the way from the gaseous precursor to the film too far uphill, by a mean 1.6 to 1.9 eV a molecule (47% to 57% of the mean size). Their spread doesn't show this error, and how it's shared among the steps is unknown.", "A random 162 steps were searched again on PET-MAD alone, about three times as hard and from another seed. In rev-vdW-DF2 its top was over 0.1 eV lower (about 14% of a typical barrier) in 24, and that much higher in 11. Only 10 of the lower ones were converged saddles that lead to the products, and those were at most 0.5 eV lower.", "As a test of the program alone, VASP made r²SCAN+rVV10 single points on the same structures for 1099 steps of smaller fragments without spin. Its barriers differed from our DFT code's by a mean 0.004 eV (0.6% of their mean size), and by at most 0.03."], "outcome": "The top is a saddle that was converged on DFT's forces, with a negative curvature along its mode. DFT relaxations from its two sides gave the structures before and after it. Those could stop at 0.05 eV/Å, so either may be a shelf and no true minimum.", "top_above_the_reactants_eV": {"rev-vdW-DF2": 0.03, "r²SCAN+rVV10": 0.05, "optB88-vdW": 0.02, "RPBE": 0.02, "range": "0.03 eV, of values near zero (0.03 eV without RPBE)"}, "reaction_energy_eV": {"rev-vdW-DF2": -0.64, "r²SCAN+rVV10": -0.63, "optB88-vdW": -0.67, "RPBE": -0.81, "range": "0.18 eV, 26% of their mean size (0.04 eV without RPBE)", "signs": "agree"}, "rates": {"about": "By transition-state theory, at kT/h over the highest in free energy of the top and the two sides, with no tunnelling, diffusion or count of equivalent paths. Where two fragments meet, a constant is per site, and is to be multiplied by both coverages. The adsorbate's atoms vibrate harmonically on a rigid slab, with imaginary modes and those under 50 cm⁻¹ raised to that, which understates the entropy of what is loosely bound.", "°C": [200, 300, 400], "forward": {"rev-vdW-DF2_zero_point_change_to_the_top_eV": -0.02, "rev-vdW-DF2_prefactor_over_the_top_at_300_°C_per_s": "4.4e+12", "log10_rate_constant_per_s": {"rev-vdW-DF2": [12.5, 12.6, 12.6], "r²SCAN+rVV10": [12.3, 12.4, 12.5], "optB88-vdW": [12.6, 12.6, 12.6], "RPBE": [12.6, 12.6, 12.6], "range": [0.3, 0.2, 0.1], "range_without_RPBE": [0.3, 0.2, 0.1]}}, "backward": {"rev-vdW-DF2_zero_point_change_to_the_top_eV": 0.0, "rev-vdW-DF2_prefactor_over_the_top_at_300_°C_per_s": "3.8e+11", "log10_rate_constant_per_s": {"rev-vdW-DF2": [4.4, 5.7, 6.5], "r²SCAN+rVV10": [4.4, 5.6, 6.5], "optB88-vdW": [4.2, 5.5, 6.4], "RPBE": [2.7, 4.2, 5.3], "range": [1.7, 1.5, 1.2], "range_without_RPBE": [0.2, 0.2, 0.1]}}}, "in_rev-vdW-DF2": {"apart": {"Al(CH3)2*": "Al to 5 Rh; C to 1 Rh (×2)", "Al(CH3)*": "Al to 5 Rh", "CH3*": "C to 2 Rh; H to 1 Rh"}, "along_the_path": {"before": {"eV_against_the_top_on_the_structures_mesh": -0.02, "parting_Al1–C6_Å": 2.33, "bonded": "Al to 5 Rh; C to 1 Rh (×2)"}, "top": {"eV_against_the_top_on_the_structures_mesh": 0.0, "parting_Al1–C6_Å": 2.67, "bonded": "Al to 5 Rh; C to 1 Rh (×2)"}, "after": {"eV_against_the_top_on_the_structures_mesh": -0.24, "parting_Al1–C6_Å": 3.56, "bonded": "Al to 5 Rh; C to 1 Rh; C to 2 Rh; H to 1 Rh"}}, "at_the_top": {"bonds_to_the_slab_Å": {"Al1–Rh(s)": [2.46, 2.47, 2.5, 2.54, 2.58], "C2–Rh(s)": [2.17], "C6–Rh(s)": [2.1]}, "own_bonds_Å": {"Al1–C2": 2.25, "C2–H3": 1.1, "C2–H4": 1.1, "C2–H5": 1.13, "C6–H7": 1.1, "C6–H8": 1.11, "C6–H9": 1.11}, "bader_charge_e": 1.2, "bader_charges_e": {"Al1": 1.86, "C2": -0.43, "H3": 0.04, "H4": 0.05, "H5": -0.07, "C6": -0.24, "H7": 0.03, "H8": 0.01, "H9": -0.06}, "work_function_eV": {"clean": 5.15, "with_it": 4.54}, "d_band_centre_of_the_bonded_atoms_when_clean_eV": -1.76, "largest_move_of_a_slab_atom_Å": 0.15, "wavenumbers_cm-1": "96i 87 114 153 174 202 217 251 285 421 432 587 606 646 652 1165 1191 1336 1346 1371 1397 2714 2811 2842 2954 2990 3033", "structure_Å": "Al1 0.00 0.00 0.58; C2 -1.74 0.16 2.01; H3 -2.32 1.08 2.09; H4 -2.12 -0.64 2.67; H5 -0.75 0.43 2.48; C6 0.69 -2.18 1.96; H7 -0.06 -2.55 2.68; H8 1.61 -2.81 2.00; H9 1.05 -1.19 2.31; Rh(s) 1.19 -0.78 -1.43; Rh(s) -0.99 1.00 -1.45; Rh(s) 1.46 1.78 -0.60; Rh(s) -2.35 -0.71 0.12; Rh(s) -0.22 -2.48 0.09"}}, "run_times": ["a search for a fragment's poses with the learned potential PET-MAD (81 atoms): 733 s on 16 vCPUs (AMD EPYC).", "a search for a step's saddles with the learned potential PET-MAD (81 atoms): 1,430 s on 16 vCPUs (Intel Xeon).", "rev-vdW-DF2 search for a saddle and its ends in our DFT code, with the learned potential PET-MAD choosing the steps, 2 runs (81 atoms): 271 to 1,127 s each on 16 vCPUs (AMD EPYC, Intel Xeon).", "rev-vdW-DF2 relaxation of a slab in our DFT code (72 atoms): 34 s on 16 vCPUs (AMD EPYC).", "rev-vdW-DF2 single point on a slab in our DFT code, with a search for lower electronic states, 3 runs (72 to 81 atoms): 25 to 463 s each on 16 vCPUs (AMD EPYC).", "r²SCAN+rVV10 single point on a slab in our DFT code, with a search for lower electronic states, 2 runs (72 to 81 atoms): 122 to 254 s each on 16 vCPUs (AMD EPYC, Intel Xeon).", "optB88-vdW single point on a slab in our DFT code, with a search for lower electronic states, 2 runs (72 to 81 atoms): 38 to 87 s each on 16 vCPUs (AMD EPYC).", "RPBE single point on a slab in our DFT code, with a search for lower electronic states, 2 runs (72 to 81 atoms): 29 to 44 s each on 16 vCPUs (AMD EPYC).", "searches for saddles and their ends with a learned potential, and not DFT (81 atoms): 51 s on one shared H100.", "rev-vdW-DF2 force constants of an adsorbate by finite differences in our DFT code, 2 runs (81 atoms): 631 to 1,008 s each on 16 vCPUs (AMD EPYC, Intel Xeon)."]}